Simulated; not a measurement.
{"formula": "LaRuIn4", "space_group": "Pmma", "property": "Bader charges", "method": {"name": "r²SCAN, with Bader's analysis of the density", "program": "our DFT code", "known_error": "In our tests on over 100 crystals, our DFT code's and VASP's mean charges of an element differed by 0.01 e in the median, and by about 0.3 e at most, in perchlorates, where our DFT code's match a calculation with all the electrons."}, "notes": ["Sites are numbered by element in the order of the structure's list, and are given only where an element's atoms differ by 0.05 e or more.", "A Bader charge is not an oxidation state: in a salt it's usually smaller, and in an alloy it also counts how the atoms share the space.", "Our own script averages the atoms' charges, and gives any maximum of the density on a bond between two like atoms of a non-metal or metalloid to those atoms.", "Electrons between the atoms, as in an electride, count as an atom's unless the density has a maximum there."], "values": {"mean_charges_e": {"La": 1.39, "Ru": -0.98, "In": -0.1}, "charges_of_unlike_sites_e": {"In1": 0.12, "In2": -0.16, "In3": -0.19}, "mean_basin_volumes_Å3": {"La": 24.5, "Ru": 21.6, "In": 23.8}}, "structure": {"cell": {"a": 8.51, "b": 4.439, "c": 7.486}, "sites": [["La", "2e", 0.25, 0, 0.3913], ["Ru", "2e", 0.25, 0, 0.7973], ["In", "2a", 0, 0, 0], ["In", "2f", 0.25, 0.5, 0.053], ["In", "4j", 0.0646, 0.5, 0.6882]], "relaxed_in": "r²SCAN", "starting_structure": "a calculated one from the Alexandria database"}, "ground_state": {"method": "r²SCAN", "program": "our DFT code", "energy_above_hull_meV_per_atom": 0, "magnetic_order": "none"}, "run_times": {"this_property": ["Our DFT code, r²SCAN single point with Bader charges (12 atoms, 320 k-points): 21 s on 16 vCPUs (AMD EPYC)."]}}